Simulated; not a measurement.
{"reaction": "InCl2(OtBu) → InCl2 + OtBu", "what": "Loss of OtBu from (tert-butoxo)dichloroindium as a radical, in the gas", "ligands": {"OtBu": "tert-butoxo"}, "about": "Each species is calculated as one uncharged molecule in vacuum, in its lowest form found, whatever its form in a real solid, liquid or vapour. Molecules are chosen to fill series, and some have never been made.", "series": ["Loss of OtBu from MCl2(OtBu) as a radical, in the gas", "Loss of X from InCl2X as a radical, in the gas", "Loss of OtBu from In(OtBu)Z2 as a radical, in the gas"], "method": {"program": "Our DFT code, in Gaussian basis sets, with all electrons and scalar relativity (X2C).", "structures": "Shapes, conformers and spins were searched with the learned potential OrbMol-v2. The lowest few of each spin were then relaxed in PBE0-D3(BJ), which also gave the harmonic vibrations. That used x2c-TZVPPall on C and H, and the energies' basis on other atoms.", "energies": "Single points on those structures, each with a search for lower electronic states, in x2c-TZVPPall (quadruple zeta from K on) with added diffuse functions, and with no counterpoise correction. Open shells are unrestricted, and so is a singlet where that lowers it. Each species has the spin that is lowest in ωB97M-V, which is the main method. ωB97M(2) is a double hybrid.", "CCSD(T)": "On restricted Hartree–Fock orbitals, in x2c-TZVPPall, plus MP2's change on going to x2c-QZVPPall with added diffuse functions. Hf to Hg instead have cc-pwCVTZ-PP and cc-pwCVQZ-PP, with core potentials. The valence is correlated, with any shells just under it, and the rest is frozen. It isn't extrapolated to a complete basis.", "ωB97M-V in PySCF": "A repeat in a second code, PySCF, on the same structures, in def2-TZVPPD, which has core potentials beyond Kr and otherwise no relativity.", "thermal_terms": "An ideal gas at 1 bar, of rigid rotors with PBE0-D3(BJ)'s unscaled harmonic vibrations. The entropy of modes under about 100 cm⁻¹ is damped by Grimme's formula. Only one conformer counts, so entropies and free energies of floppy molecules are rough. All the methods share these terms, and the spin–orbit shift.", "charges_and_bond_orders": "Intrinsic charges and spin populations come from our DFT code's own form of intrinsic atomic orbitals, and bond orders are Wiberg–Mayer indices in similar orbitals.", "spin_orbit_coupling": "Its shift is that of self-consistent two-component PBE0, in a triple-zeta basis with spin–orbit core potentials on heavy atoms. A light degenerate radical has its first-order lowering instead, and a free F, Cl or Br atom has its hydride's shift plus that lowering (an atom's from our DFT code's built-in PBE atom)."}, "check_against_measurements": "This reaction counts as unchecked, as the check had too few cases like it. On 36 measured main-group bond enthalpies (nearly all to H, halogens or alkyls, and none of them to Ga or In), ωB97M-V is off by a mean of 10 kJ/mol (3.1%), and passes the marks that were set beforehand.", "check_of_the_search": "Of 139 random reactions that were searched again, with 2.5 times the effort and other random starts, 0 of 263 species and 2 of 32 saddles came out over 4 kJ/mol lower. The largest fall in a barrier was 41 kJ/mol (13%). The reaction enthalpies moved by a mean of 0.1 kJ/mol (0.04%). That leaves out 1 whose repeat hadn't ended.", "products_less_reactants": {"enthalpy_at_298_K_kJ_per_mol": {"ωB97M-V": 295.3, "PBE0-D3(BJ)": 275.9, "r²SCAN-D4": 273.6, "ωB97M(2)": 305.0, "CCSD(T)": 305.6, "ωB97M-V in PySCF": 292.6}, "agreement": "The 6 values agree on its sign. They span 32 kJ/mol, or 11% of ωB97M-V's.", "its_parts_kJ_per_mol": {"ωB97M-V electronic energy": 304.3, "spin–orbit shift": -0.7, "PBE0-D3(BJ) zero-point energy": -8.9, "heating to 298 K": 0.6}, "PBE0-D3(BJ)_entropy_at_298_K_J_per_mol_K": 184, "ωB97M-V_Gibbs_energy_at_1_bar_kJ_per_mol": {"298 K": 241, "500 K": 201, "700 K": 161}, "D3(BJ)_dispersion's_part_of_PBE0's_value_kJ_per_mol": 13.1}, "the_broken_bond_in_PBE0-D3(BJ)": {"ligand": "OtBu", "distances_Å": {"In–O": 1.958}, "bond_order": 0.82, "relaxed_force_constant_N_per_m": 313, "ligand's_intrinsic_charge_e": -0.4, "ligand's_Bader_charge_e": -0.56, "electronic_energy_to_part_the_unrelaxed_fragments_kJ_per_mol": 291, "their_relaxation_afterwards_kJ_per_mol": {"the rest": -3, "the ligand": -6}}, "ceilings_on_the_rate": {"method": "A rough ceiling, as no path was searched: the equilibrium constant, times the rate at which the two products would rejoin if every collision of hard spheres 5 Å across did so, and at most kT/h. A barrier to rejoining, a change of spin or the need to line up makes the real rate lower, perhaps by powers of ten. It's the forward rate alone, in the high-pressure limit, so a small molecule at a reactor's pressure can be far slower, and a surface far faster. The rates aren't checked against measurements, and an error of 10 kJ/mol changes one 8-fold at 300 °C. The methods share their entropies, whose error can be tenfold too, and isn't in the spread.", "200 °C": {"log10_of_the_rate_per_s": {"ωB97M-V": -13.0, "PBE0-D3(BJ)": -10.9, "r²SCAN-D4": -10.6, "ωB97M(2)": -14.1, "CCSD(T)": -14.1}, "spread_across_methods_in_powers_of_ten": 3.5, "in_ωB97M-V": {"set_by": "the products' parting", "ΔH_kJ_per_mol": 294, "log10_of_the_prefactor_of_exp(−ΔH/RT)_per_s": 19.4}}, "300 °C": {"log10_of_the_rate_per_s": {"ωB97M-V": -7.3, "PBE0-D3(BJ)": -5.5, "r²SCAN-D4": -5.3, "ωB97M(2)": -8.2, "CCSD(T)": -8.2}, "spread_across_methods_in_powers_of_ten": 2.9, "in_ωB97M-V": {"set_by": "the products' parting", "ΔH_kJ_per_mol": 292, "log10_of_the_prefactor_of_exp(−ΔH/RT)_per_s": 19.4}}, "400 °C": {"log10_of_the_rate_per_s": {"ωB97M-V": -3.2, "PBE0-D3(BJ)": -1.7, "r²SCAN-D4": -1.6, "ωB97M(2)": -4.0, "CCSD(T)": -4.0}, "spread_across_methods_in_powers_of_ten": 2.5, "in_ωB97M-V": {"set_by": "the products' parting", "ΔH_kJ_per_mol": 291, "log10_of_the_prefactor_of_exp(−ΔH/RT)_per_s": 19.3}}}, "species": [{"species": "InCl2(OtBu)", "name": "(tert-butoxo)dichloroindium", "formula": "C4H9Cl2InO", "spin": "singlet", "starts_relaxed": {"by the learned potential": 32, "by DFT, until clearly higher": 1}, "in_PBE0-D3(BJ)": {"bonds_to_the_centre": [{"ligand": "Cl", "count": 1, "distances_Å": {"In–Cl": 2.3}, "bond_order": 0.94, "relaxed_force_constant_N_per_m": 225, "ligand's_intrinsic_charge_e": -0.35}, {"ligand": "Cl", "count": 1, "distances_Å": {"In–Cl": 2.313}, "bond_order": 0.88, "relaxed_force_constant_N_per_m": 211, "ligand's_intrinsic_charge_e": -0.37}, {"ligand": "OtBu", "count": 1, "distances_Å": {"In–O": 1.958}, "bond_order": 0.82, "relaxed_force_constant_N_per_m": 313, "ligand's_intrinsic_charge_e": -0.4}], "angles_degrees": {"Cl–In–Cl": [118], "Cl–In–O": [117, 126]}, "centre's_charge_e": {"intrinsic": 1.12, "Bader": 1.69}, "dipole_moment_D": 2.56, "highest_filled_level_eV": -8.17, "orbital_gap_eV": 5.79, "zero_point_energy_kJ_per_mol": 334.6, "entropy_at_298_K_J_per_mol_K": 451, "strongest_harmonic_infrared_bands_[cm⁻¹,km/mol]": [[383, 86], [973, 121], [1212, 130], [3112, 52], [3139, 64]], "atoms_Å": "In 0.000 0.000 0.000; Cl -1.839 1.096 -0.841; Cl 2.082 0.901 -0.455; C 1.634 -2.940 0.585; C 0.692 -2.397 1.650; C 1.452 -1.547 2.657; C -0.029 -3.537 2.353; O -0.341 -1.624 1.040; H 2.393 -3.590 1.024; H 1.074 -3.515 -0.154; H 2.158 -2.125 0.076; H 0.762 -1.129 3.393; H 1.976 -0.726 2.158; H 2.203 -2.137 3.187; H -0.725 -3.142 3.094; H -0.596 -4.126 1.630; H 0.683 -4.193 2.857"}}, {"species": "InCl2", "name": "indium dichloride", "formula": "Cl2In", "spin": "doublet", "⟨S²⟩_in_ωB97M-V": 0.755, "starts_relaxed": {"by the learned potential": 8, "by DFT, until clearly higher": 3}, "in_PBE0-D3(BJ)": {"bonds_to_the_centre": [{"ligand": "Cl", "count": 2, "distances_Å": {"In–Cl": 2.352}, "bond_order": 0.95, "relaxed_force_constant_N_per_m": 178, "ligand's_intrinsic_charge_e": -0.36}], "angles_degrees": {"Cl–In–Cl": [119]}, "centre's_charge_e": {"intrinsic": 0.72, "Bader": 1.12}, "centre's_intrinsic_spin_population": 0.67, "dipole_moment_D": 2.57, "highest_filled_level_eV": -7.11, "orbital_gap_eV": 2.65, "zero_point_energy_kJ_per_mol": 4.5, "entropy_at_298_K_J_per_mol_K": 312, "strongest_harmonic_infrared_bands_[cm⁻¹,km/mol]": [[320, 19], [349, 82]], "atoms_Å": "In 0.000 0.000 0.000; Cl -2.211 -0.617 0.513; Cl 1.285 -1.389 -1.397"}}, {"species": "OtBu", "name": "tert-butoxyl radical", "formula": "C4H9O", "smiles": "CC(C)(C)[O]", "spin": "doublet", "⟨S²⟩_in_ωB97M-V": 0.754}], "run_times": ["search over shapes, conformers and spins, with the learned potential OrbMol-v2, 3 runs (3 to 17 atoms): 12 to 123 s each on 4 vCPUs (AMD EPYC, Intel Xeon).", "PBE0-D3(BJ) relaxations and vibrations, in our DFT code (17 atoms): 257 s on 8 vCPUs (AMD EPYC).", "single points in four functionals, with PBE0's charges and bond orders, in our DFT code (17 atoms): 174 s on 8 vCPUs (AMD EPYC).", "PBE0-D3(BJ) relaxations and vibrations, in our DFT code, 2 runs (3 to 14 atoms): 50 to 102 s each on 4 vCPUs (AMD EPYC).", "single points in four functionals, with PBE0's charges and bond orders, in our DFT code, 2 runs (3 to 14 atoms): 43 to 85 s each on 4 vCPUs (AMD EPYC).", "PBE0 single points without and with spin–orbit coupling, in our DFT code (17 atoms): 19 s on 8 vCPUs (AMD EPYC).", "CCSD(T) in a triple-zeta basis, and MP2 in a quadruple-zeta one, in our DFT code, 2 runs (14 to 17 atoms): 158 to 527 s each on 16 vCPUs (AMD EPYC).", "PBE0 single points without and with spin–orbit coupling, in our DFT code, 2 runs (3 to 14 atoms): 23 to 50 s each on 4 vCPUs (AMD EPYC).", "CCSD(T) in a triple-zeta basis, and MP2 in a quadruple-zeta one, in our DFT code (3 atoms): 14 s on 8 vCPUs (AMD EPYC).", "PBE0-D3(BJ) single points of the two unrelaxed fragments, in our DFT code (14 atoms): 15 s on 4 vCPUs (AMD EPYC)."]}